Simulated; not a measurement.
{"material": "amorphous SiO₂/largely crystalline HfO₂ with an oxide layer of 75% Mg and 25% La", "family": "dipole layers between amorphous silica and largely crystalline hafnia", "design": {"dopant": "La", "codopant": "Mg", "share": 75}, "added_cations_1e14_per_cm2": {"La": 1.81, "Mg": 5.44}, "method": "Learned potentials made this structure. NEP89 quenched the two films, and PET-MAD relaxed them, and then, with every mass set to 25 u, melted the middle of the stack at 5000 K, held it at 3200 K for 4.5 ps, cooled it to 1400 K in 9 ps and then to 100 K, and relaxed it. r²SCAN at 500 eV (PAW, Γ point, dipole correction) then relaxed it for up to 12 steps, towards 0.12 eV/Å. Atoms tagged 0 stayed where the potentials put them, and those tagged 2 moved as one body. The undoped stacks' and crystalline oxides' values were calculated beforehand in the DFT code, with the same PAW files. A threshold shift is the vacuum step of a blank, which is the same stack with a layer of HfO₂, less this stack's.", "check_against_measurements": "This method missed its check: for six elements, differences between mean shifts were 0.32 V off, where 0.25 was allowed and predicting no change gives 0.44. That supports a large change's direction, and not its size. The other quantities are unchecked.", "limits": "There is no silicon channel, gate metal or fixed charge, and the layer was put at the interface by hand. The potentials have no explicit long-range electrostatics. PET-MAD's energies favour large dipoles more than r²SCAN's do, so it probably exaggerates differences between layers. The slab's free faces can set its gap. The melt's height is fixed by an assumed volume for each oxide, which the added thickness mostly repeats.", "note": "This is one small glass. Its step scatters from glass to glass by 0.6 to 1.2 V, depending on the layer, so only the mean of many is a prediction. A state's shares are as the DFT code divides it among the atoms, and another division would give other shares.", "zero_of_the_shifts": "The blank only adds HfO₂ to HfO₂, which should shift nothing, yet its vacuum step lies 0.26 ± 0.05 V from that of the stack with no layer, for an unknown cause. So the zero of these shifts is unsure by about that much, and those from the blank were mostly more negative than the measured ones.", "threshold_shift_of_all_cells_V": {"mean": -0.414, "standard_error": 0.083, "cells": 127, "mean_from_the_stack_with_no_layer": -0.152}, "r2SCAN": {"vacuum_step_hafnia_less_silica_eV": 0.044, "slab_gap_eV": 3.813, "highest_filled_state_shares": {"O": 0.94, "Si": 0.01, "Hf": 0.03, "La": 0.01, "Mg": 0.02}, "lowest_empty_state_shares": {"O": 0.69, "Si": 0.27, "Hf": 0.01, "La": 0.01, "Mg": 0.03}, "threshold_shift_V": -1.666, "largest_force_left_eV_per_angstrom": 0.107, "dopants": {"La": {"effective_coordination_number": 6.57, "oxygen_bond_angstrom": 2.504, "share_of_its_oxygens_on_Si": 0.59, "share_of_its_oxygens_on_Hf": 0.59}, "Mg": {"effective_coordination_number": 4.33, "oxygen_bond_angstrom": 2.0, "share_of_its_oxygens_on_Si": 0.54, "share_of_its_oxygens_on_Hf": 0.54}}, "Si_O_Si_bridges": 40, "oxygens_on_one_Si": 15, "O_O_bonds": 0}, "structure_from_the_learned_potentials": {"cell_angstrom": [10.5, 10.5, 28.0], "elements": "O Si O Si O O O Si Si Si Si O O O O O O O Si O O O O O O O O Si Si O O O Si Si Si Si O O O O O Si O Si Si O O Si O O O Si Si Si O O Si O O O O O O O O O O Si Si O O Si O O O O Hf O Hf O Hf O O O O O O O Hf O O O O Hf O Hf Hf Hf Hf Hf O O O O O O O O Hf Hf O O O O O O O O Hf Hf O O Hf O Hf O O Hf O Hf O Hf O O Hf O Hf O Hf Hf O Hf O O O O La La O O Mg Mg Mg O O O O Mg Mg Mg O", "tags": "11100011011101111000110011011101001011001111000111100000000100000100000112211211111112122112122122112222121111211122211212222222211211212212112211111111111111111", "positions_angstrom": [[2.501, 7.46, 13.22], [6.04, 2.996, 13.979], [7.156, 2.442, 9.978], [8.991, 2.382, 6.173], [5.299, 9.043, 7.073], [9.316, 6.219, 5.087], [5.661, 0.449, 12.719], [9.262, 10.039, 10.578], [4.609, 7.704, 7.656], [1.549, 3.883, 11.137], [7.61, 2.923, 11.456], [2.849, 4.828, 17.467], [9.418, 9.768, 7.435], [7.588, 6.651, 14.314], [6.918, 5.61, 9.45], [2.714, 3.854, 12.211], [4.321, 5.11, 9.382], [3.86, 3.095, 7.961], [1.38, 1.75, 6.532], [6.755, 5.609, 5.08], [0.455, 2.666, 11.192], [4.892, 7.569, 9.244], [10.026, 8.776, 5.086], [5.055, 3.831, 5.821], [10.382, 6.864, 14.119], [8.99, 0.735, 9.488], [8.08, 2.36, 7.527], [5.45, 6.17, 9.988], [9.481, 5.487, 11.276], [4.66, 6.917, 14.754], [10.437, 7.407, 7.285], [6.214, 3.1, 12.295], [5.292, 5.45, 5.754], [2.692, 6.386, 6.104], [3.025, 1.393, 9.021], [8.342, 5.941, 8.713], [5.457, 6.235, 11.548], [9.587, 5.569, 9.653], [0.071, 2.704, 6.446], [8.96, 0.892, 5.469], [1.944, 4.111, 9.551], [10.292, 1.61, 12.21], [0.556, 5.159, 11.688], [8.892, 7.301, 13.631], [9.948, 10.167, 5.937], [8.339, 5.241, 7.272], [8.464, 3.611, 5.254], [7.705, 1.425, 8.809], [7.955, 9.793, 11.431], [10.472, 0.101, 11.565], [8.482, 4.258, 11.6], [4.161, 2.634, 6.439], [5.199, 0.071, 7.588], [8.218, 5.172, 5.653], [0.951, 0.298, 5.934], [2.693, 2.35, 5.767], [10.4, 7.28, 5.654], [2.547, 5.174, 7.198], [3.906, 0.121, 8.566], [10.076, 8.852, 9.761], [8.208, 7.57, 8.554], [5.4, 6.366, 7.12], [3.919, 6.022, 5.07], [6.625, 0.3, 8.295], [1.715, 1.569, 8.096], [3.199, 1.768, 10.499], [4.995, 1.237, 6.461], [9.597, 8.398, 8.285], [3.162, 4.442, 8.525], [3.12, 7.67, 6.998], [1.366, 6.71, 5.253], [3.395, 7.882, 14.551], [4.48, 2.395, 14.144], [1.808, 9.705, 22.926], [1.809, 6.207, 22.93], [0.158, 4.55, 17.191], [4.204, 4.287, 18.816], [1.807, 2.704, 22.926], [7.407, 0.064, 13.344], [7.884, 8.429, 17.534], [6.506, 9.75, 17.064], [2.139, 5.156, 15.063], [2.992, 2.605, 18.887], [2.923, 9.932, 18.351], [5.539, 2.683, 19.245], [4.213, 4.457, 20.916], [5.193, 3.983, 17.033], [9.463, 4.462, 20.915], [2.959, 7.956, 22.501], [7.881, 4.159, 16.997], [0.958, 10.078, 15.687], [9.467, 7.955, 20.917], [5.763, 4.489, 14.508], [2.956, 0.955, 22.498], [6.734, 0.958, 21.113], [1.4, 6.098, 16.801], [0.373, 9.705, 21.396], [5.624, 6.206, 21.4], [4.151, 8.038, 18.769], [9.291, 7.69, 18.786], [9.46, 0.961, 20.914], [1.488, 4.457, 21.112], [9.5, 9.709, 22.864], [9.498, 2.709, 22.866], [0.068, 6.144, 19.331], [9.501, 6.207, 22.872], [5.426, 9.765, 19.246], [8.95, 6.801, 12.013], [1.326, 9.147, 17.352], [9.283, 4.479, 18.679], [6.738, 4.458, 21.11], [5.034, 6.183, 19.172], [8.056, 6.111, 18.689], [10.435, 9.655, 19.014], [4.21, 0.956, 20.916], [7.06, 6.206, 22.929], [4.25, 9.708, 22.874], [2.361, 7.406, 18.214], [6.831, 2.579, 17.563], [8.205, 0.957, 22.498], [5.215, 8.148, 17.132], [4.25, 6.204, 22.869], [8.21, 7.956, 22.5], [1.493, 7.956, 21.11], [2.956, 4.454, 22.5], [7.057, 2.709, 22.927], [6.74, 7.955, 21.112], [5.62, 2.708, 21.4], [7.059, 9.705, 22.927], [9.523, 1.154, 18.737], [7.866, 0.759, 17.555], [5.621, 9.706, 21.401], [0.167, 2.822, 19.359], [10.47, 7.622, 17.139], [0.37, 2.707, 21.397], [2.469, 2.501, 16.039], [8.208, 4.457, 22.5], [1.484, 0.956, 21.109], [4.12, 0.97, 18.782], [0.372, 6.208, 21.4], [8.882, 8.938, 13.719], [3.627, 3.942, 15.571], [4.215, 7.962, 20.919], [4.247, 2.706, 22.868], [5.252, 1.03, 17.094], [3.495, 9.496, 14.397], [0.894, 9.16, 13.682], [6.737, 6.202, 16.58], [6.524, 9.886, 15.085], [7.131, 1.994, 14.567], [0.908, 1.496, 15.493], [4.793, 0.351, 14.54], [4.115, 2.38, 12.105], [0.356, 1.48, 13.67], [0.196, 1.487, 17.26], [2.231, 7.78, 15.765], [8.602, 1.81, 12.219], [5.846, 6.191, 13.393], [1.471, 5.839, 13.392], [1.409, 3.017, 17.774], [8.179, 2.735, 19.058]]}, "structure_after_r2SCAN": {"cell_angstrom": [10.5, 10.5, 28.0], "elements": "O Si O Si O O O Si Si Si Si O O O O O O O Si O O O O O O O O Si Si O O O Si Si Si Si O O O O O Si O Si Si O O Si O O O Si Si Si O O Si O O O O O O O O O O Si Si O O Si O O O O Hf O Hf O Hf O O O O O O O Hf O O O O Hf O Hf Hf Hf Hf Hf O O O O O O O O Hf Hf O O O O O O O O Hf Hf O O Hf O Hf O O Hf O Hf O Hf O O Hf O Hf O Hf Hf O Hf O O O O La La O O Mg Mg Mg O O O O Mg Mg Mg O", "tags": "11100011011101111000110011011101001011001111000111100000000100000100000112211211111112122112122122112222121111211122211212222222211211212212112211111111111111111", "positions_angstrom": [[2.612, 7.512, 13.085], [6.123, 3.045, 13.943], [7.175, 2.444, 9.965], [8.991, 2.382, 6.173], [5.299, 9.043, 7.073], [9.316, 6.219, 5.087], [5.663, 0.547, 12.7], [9.26, 10.038, 10.552], [4.609, 7.704, 7.656], [1.61, 3.834, 11.126], [7.666, 2.939, 11.429], [2.993, 4.833, 17.342], [9.418, 9.768, 7.435], [7.717, 6.676, 14.232], [6.916, 5.599, 9.423], [2.797, 3.775, 12.167], [4.327, 5.118, 9.358], [3.86, 3.095, 7.961], [1.38, 1.75, 6.532], [6.755, 5.609, 5.08], [0.484, 2.65, 11.116], [4.891, 7.575, 9.237], [10.026, 8.776, 5.086], [5.055, 3.831, 5.821], [10.498, 6.912, 13.992], [9.012, 0.735, 9.455], [8.08, 2.36, 7.527], [5.459, 6.173, 9.968], [9.567, 5.482, 11.227], [4.762, 6.98, 14.628], [10.437, 7.407, 7.285], [6.29, 3.14, 12.267], [5.292, 5.45, 5.754], [2.692, 6.386, 6.104], [3.012, 1.376, 9.029], [8.342, 5.941, 8.713], [5.488, 6.249, 11.52], [9.624, 5.57, 9.601], [0.071, 2.704, 6.446], [8.96, 0.892, 5.469], [1.958, 4.084, 9.532], [10.324, 1.607, 12.146], [0.634, 5.134, 11.645], [9.0, 7.343, 13.534], [9.948, 10.167, 5.937], [8.339, 5.241, 7.272], [8.464, 3.611, 5.254], [7.712, 1.42, 8.806], [7.922, 9.795, 11.353], [10.481, 0.098, 11.511], [8.563, 4.256, 11.543], [4.161, 2.634, 6.439], [5.199, 0.071, 7.588], [8.218, 5.172, 5.653], [0.951, 0.298, 5.934], [2.693, 2.35, 5.767], [10.4, 7.28, 5.654], [2.547, 5.174, 7.198], [3.906, 0.121, 8.566], [10.085, 8.848, 9.75], [8.208, 7.57, 8.554], [5.4, 6.366, 7.12], [3.919, 6.022, 5.07], [6.625, 0.3, 8.295], [1.715, 1.569, 8.096], [3.196, 1.725, 10.508], [4.995, 1.237, 6.461], [9.597, 8.398, 8.285], [3.162, 4.442, 8.525], [3.12, 7.67, 6.998], [1.366, 6.71, 5.253], [3.504, 7.939, 14.421], [4.579, 2.438, 14.124], [1.96, 9.666, 22.754], [1.961, 6.168, 22.759], [0.304, 4.513, 17.024], [4.352, 4.24, 18.662], [1.958, 2.666, 22.755], [7.409, 0.077, 13.276], [8.013, 8.358, 17.374], [6.635, 9.689, 16.975], [2.253, 5.182, 14.942], [3.13, 2.571, 18.723], [3.059, 9.915, 18.198], [5.685, 2.619, 19.064], [4.365, 4.418, 20.745], [5.324, 3.923, 16.89], [9.615, 4.424, 20.744], [3.111, 7.917, 22.33], [8.025, 4.12, 16.835], [1.085, 10.099, 15.558], [9.618, 7.916, 20.745], [5.854, 4.547, 14.435], [3.107, 0.917, 22.327], [6.886, 0.919, 20.942], [1.514, 6.089, 16.69], [0.525, 9.666, 21.225], [5.776, 6.168, 21.229], [4.273, 8.003, 18.617], [9.442, 7.646, 18.631], [9.612, 0.923, 20.742], [1.64, 4.418, 20.94], [9.651, 9.67, 22.693], [9.649, 2.671, 22.695], [0.233, 6.108, 19.14], [9.653, 6.168, 22.701], [5.585, 9.74, 19.055], [9.029, 6.813, 11.918], [1.461, 9.132, 17.204], [9.422, 4.425, 18.511], [6.89, 4.42, 20.939], [5.178, 6.148, 18.982], [8.207, 6.064, 18.553], [10.571, 9.619, 18.854], [4.361, 0.918, 20.745], [7.212, 6.168, 22.758], [4.402, 9.669, 22.703], [2.487, 7.399, 18.073], [6.978, 2.532, 17.354], [8.357, 0.919, 22.327], [5.33, 8.108, 16.986], [4.402, 6.166, 22.698], [8.361, 7.917, 22.329], [1.645, 7.918, 20.939], [3.108, 4.416, 22.329], [7.209, 2.67, 22.756], [6.892, 7.917, 20.941], [5.772, 2.669, 21.229], [7.211, 9.667, 22.755], [9.64, 1.111, 18.587], [7.981, 0.694, 17.419], [5.773, 9.667, 21.23], [0.299, 2.791, 19.197], [10.598, 7.613, 16.976], [0.522, 2.668, 21.226], [2.576, 2.503, 15.907], [8.359, 4.419, 22.328], [1.636, 0.917, 20.938], [4.261, 0.945, 18.617], [0.524, 6.169, 21.229], [8.973, 8.977, 13.592], [3.722, 3.964, 15.464], [4.367, 7.924, 20.748], [4.399, 2.668, 22.697], [5.338, 0.973, 16.869], [3.598, 9.556, 14.284], [1.003, 9.182, 13.575], [6.842, 6.17, 16.512], [6.618, 9.859, 14.983], [7.191, 2.03, 14.567], [1.014, 1.508, 15.373], [4.873, 0.421, 14.672], [4.224, 2.216, 12.114], [0.439, 1.512, 13.577], [0.285, 1.478, 17.112], [2.342, 7.804, 15.628], [8.642, 1.811, 12.18], [5.962, 6.234, 13.335], [1.583, 5.896, 13.302], [1.534, 2.988, 17.634], [8.306, 2.691, 18.87]]}, "run_times": ["melt and quench of 2 cells with the learned potential PET-MAD, 64 runs (161 atoms): 1,964 to 5,217 s each on 4 vCPUs (AMD EPYC, Intel Xeon).", "r²SCAN relaxation, 127 runs (161 atoms): 102 to 968 s each on 16 vCPUs (AMD EPYC, Intel Xeon).", "HSE06 single point, 4 runs (161 atoms): 380 to 702 s each on 16 vCPUs (AMD EPYC, Intel Xeon)."]}